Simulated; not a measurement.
{"formula": "K4BaV2S8", "space_group": "Ibam", "property": "band gap under pressure", "method": {"name": "r²SCAN+rVV10, from cells of slightly less and more volume with the shape and atoms relaxed, at 0 K", "program": "dft", "known_error": "In our tests of r²SCAN on nine mostly stiff crystals without moments, the gap's dE/d ln V was on average 1.0 eV from the measured one and its dE/dP 7 meV per GPa, though a soft crystal's error per GPa can be many times that."}, "notes": ["The remaining notes are on the crystal's structure and ground state.", "The gap in r²SCAN+rVV10 is typically 20 to 30% too narrow, by our tests."], "values": {"gap_slope_with_pressure_meV_per_GPa": -61.4, "gap_slope_with_log_volume_eV": 1.55, "least_direct_gap_slope_with_log_volume_eV": 1.49, "hydrostatic_bulk_modulus_GPa": 25.3}, "structure": {"cell": {"a": 8.92, "b": 18.244, "c": 9.875}, "sites": [["K", "8g", 0, 0.2497, 0.25], ["K", "8j", 0.1261, 0.4245, 0], ["Ba", "4a", 0, 0, 0.25], ["V", "8j", 0.21, 0.135, 0], ["S", "8j", 0.025, 0.8919, 0], ["S", "8j", 0.2329, 0.2512, 0], ["S", "16k", 0.1899, 0.4113, 0.3224]], "relaxed_in": "r²SCAN+rVV10", "starting_structure": "a measured one from the Crystallography Open Database"}, "ground_state": {"method": "r²SCAN+rVV10", "program": "dft", "energy_above_hull_meV_per_atom": 0, "band_gap_eV": 1.77, "magnetic_order": "none"}, "notes_on_the_results": {"notes": ["With 2% less and more volume (steps of 0.02 in ln V), and the shape and atoms relaxed, the pressure changes by +0.53 and −0.48 GPa, which is a bulk modulus of 25.3 GPa. Each 1% of volume changes a by 0.32%, b by 0.42% and c by 0.27%.", "The r²SCAN+rVV10 gap changes by −32 meV when squeezed and by +30 meV when stretched, so dE/d ln V is 1.55 eV and dE/dP is −61.4 meV per GPa.", "The least direct gap changes by −31 meV when squeezed and by +29 meV when stretched, so its dE/d ln V is 1.49 eV and its dE/dP is −59.0 meV per GPa."]}, "run_times": {"this_property": ["r²SCAN+rVV10 relaxation in a fixed cell, 6 runs (30 atoms, 48 k-points): from 15 s (3 steps) to 51 s (4 steps) on 16 vCPUs, summing to 2.5 min.", "r²SCAN+rVV10 single point with band energies, 3 runs (30 atoms, 16 k-points, bands at 23 k-points): 10 to 12 s each on 16 vCPUs (AMD EPYC), summing to 32 s.", "Together these used 48 vCPU-minutes."]}}